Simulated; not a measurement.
{"formula": "NaPu2Br6", "space_group": "R3", "property": "magnetic ground state among collinear orders", "method": {"name": "r²SCAN+U (U = 1 eV on Pu)", "program": "dft", "known_error": "Our tests don't give its error for the magnetic order of a compound of Np or Pu, and it can choose the wrong order, or give one to a crystal that really has none. Its competing phases and elements may have used any of our builds. Put on one zero, their energies agreed within 0.13 meV per atom in nine of ten, but about one magnetic run in fifty ended in another state."}, "notes": ["The moments are spins alone, and a site's is that within a sphere whose radius is about 0.4 of its atom's shortest bond.", "A label such as Pu1 counts that element's sites, in the structure's order.", "The values with spin–orbit coupling rest on a further run, with no atom moved and the spins started along c. All the others leave it out. A small change in an actinide's spin doesn't show that the coupling matters little.", "In our tests, r²SCAN+U put plutonium's dihalides, Pu₂Cl₅ and Pu₂Br₅ 40 to 110 meV per atom below mixtures of the metal and the trihalide. That is doubtful, since a study of the phase diagram of Pu and PuCl₃ found no lower chloride (Los Alamos report LADC-5728).", "The moments on plutonium are the spins alone, without the orbital moment, which opposes the spin and is usually as large or larger. The real moments on plutonium, and their order, may be quite different, or they may vanish. With five 5f electrons plutonium's real moment is about 1 μB at most, and with six it is zero, so a larger spin here doesn't mean a larger real moment."], "caution": "Some of these results are doubtful; see the notes after them.", "structure": {"cell": {"a": 7.465, "c": 20.352}, "sites": [["Na", "3a", 0, 0, 0], ["Pu", "3a", 0, 0, 0.31], ["Pu", "3a", 0, 0, 0.4988], ["Br", "9b", 0.0199, 0.3532, 0.5721], ["Br", "9b", 0.0349, 0.6746, 0.0705]], "relaxed_in": "r²SCAN+U (U = 1 eV on Pu)", "starting_structure": "a calculated one from the Alexandria database"}, "values": {"magnetic_order": "ferromagnetic", "kind_of_order_is_decided_in_this_method": true, "net_moment_μB_per_formula_unit": 11.0, "magnetisation_T": 0.39, "site_moments_μB": {"Pu1": 5.18, "Pu2": 5.23}, "with_spin_orbit": {"sizes_of_spin_moments_μB": {"Pu": 5.05}, "net_spin_moment_μB_per_formula_unit": 10.74}, "without_it_on_the_same_k_points": {"sizes_of_spin_moments_μB": {"Pu": 5.2}, "net_spin_moment_μB_per_formula_unit": 11.0}}, "ground_state": {"method": "r²SCAN+U", "program": "dft", "energy_above_hull_meV_per_atom": 20}, "notes_on_the_results": {"notes": ["By their coarse meshes of k-points, the list's energies can be several meV off.", "This is the lowest state found from 18 collinear starts. The list's distances and energies, per Pu, are from rougher runs with fewer k-points, on the structure relaxed from parallel spins. With the full k-points, and relaxed only where that promised a gain, the best other state (spins opposed in none of the Pu1–Pu2 pairs at 3.84 Å, none at 5.20 Å, all at 5.25 Å and all of Pu1–Pu1 at 7.50 Å) lies 1.3 meV per Pu higher. The list leaves out further states, from +1.5 up.", "An order of the f orbitals strains the crystal by up to 1.0% and shifts atoms by up to 0.03 Å, which is averaged out in the structure that is given.", "The electrons with a U may settle in several states, and this is the lowest that a search found in this cell. The orbitals with a U have less symmetry than the starting structure, and the atoms were free to follow. A run that starts from free atoms' orbitals, with high parallel spins, ends instead in another insulating state. That lies 20 meV per atom above the lowest state that a search of the orbitals finds, with both on a starting guess that a learned potential had relaxed and DFT hadn't."]}}